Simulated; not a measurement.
{"formula": "Y3Mg3RhPtCu", "space_group": "P-6", "property": "surface energy and work function", "of": {"face": "(1 0 -1 0)", "terminations": ["YMgCu, with Mg at 1.56 Å and Rh at 2.13 Å beneath it as cut", "Mg, with Pt at 0.58 Å beneath it as cut"]}, "method": {"name": "r²SCAN on a slab", "program": "dft", "known_error": "In our r²SCAN tests, work functions were 0.2 eV too low on average and up to 0.7 (37 faces of 16 crystals), and five elements' mean surface energies within 21% of measurement; compounds' are untested."}, "notes": ["The surface stress is rough: in our test on one face of a metal, it went from 0.8 to 1.9 N/m with the mesh and the thickness.", "The cut breaks 13.6 Y–Mg (3.35 Å), 6.8 Mg–Cu (2.68 Å), 6.8 Mg–Mg (3.13 Å), 6.8 Y–Pt (3.01 Å), 3.4 Mg–Pt (2.86 Å) and 3.4 Y–Cu (3.09 Å) bonds per nm², for the two new faces together.", "The slab's two sides differ, so its energy and stress are their means, and any pair of numbers is in the order of the terminations.", "The slab is bare and stoichiometric. A learned potential (PET-OMat) chose its cut and starting positions, from which r²SCAN relaxed it, with its middle held. A reconstruction may have been missed, and no other thickness was tried.", "The values leave out spin–orbit coupling."], "values": {"mean_surface_energy_J_per_m2": 1.14, "work_function_eV": [3.31, 3.55], "mean_tensile_surface_stress_averaged_over_directions_N_per_m": 0.6, "outer_atoms_move_out_from_slab_middle_A": [{"Mg": 0.08, "Cu": -0.18, "Y": -0.19}, {"Mg": 0.08}]}, "structure": {"cell": {"a": 7.417, "c": 3.955}, "sites": [["Y", "3j", 0.0799, 0.3278, 0], ["Mg", "3k", 0.4234, 0.3344, 0.5], ["Rh", "1b", 0, 0, 0.5], ["Pt", "1d", "1/3", "2/3", 0.5], ["Cu", "1e", "2/3", "1/3", 0]], "relaxed_in": "r²SCAN", "starting_structure": "a calculated one from the Open Quantum Materials Database", "slab": {"atoms": 18, "thickness_A": 12.8, "surface_cell": {"a": 3.95, "b": 7.42, "gamma": 90.0}}}, "ground_state": {"method": "r²SCAN", "program": "dft", "energy_above_hull_meV_per_atom": 1, "magnetic_order": "none"}, "notes_on_the_results": {"notes": ["Another cut of this face gives 1.16 J/m², as the mean of its two sides."]}, "run_times": {"this_property": ["The learned potential PET-OMat, first guess at the structure, which DFT may not use (9 atoms): 8 s on 4 vCPUs (Intel Xeon).", "The learned potential PET-OMat, screening and relaxations of candidate slabs, 3 runs (at most 112 atoms): from 26 s (1 face) to 4.1 min (12 faces) on 16 vCPUs (AMD EPYC), summing to 5.3 min.", "r²SCAN relaxation in a fixed cell, 5 runs (cell with vacuum): from 28 s (27 atoms, 25 k-points, 5 steps) to 5.3 min (54 atoms, 20 k-points, 4 steps) on 16 vCPUs (Intel Xeon), summing to 9.4 min.", "r²SCAN single point, 10 runs: from 12 s (9 atoms, 1,088 k-points) to 2.6 min (54 atoms, 42 k-points, cell with vacuum) on 16 vCPUs (Intel Xeon), summing to 12 min.", "Together these used 7.0 vCPU-hours.", "These runs were for 5 cuts of its faces together."]}}